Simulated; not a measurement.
{"series": "Pairs of H in oxygen vacancies in amorphous In–Ga–Zn oxides with In:Ga = 5:1", "what_changes": "Zn's share of the cations, and the rate of cooling where the members' names differ in it", "about": "These values are gathered from the members' own records, and the series may have further members that aren't given here. A pair of members is compared in the methods that have both. The methods disagree on it if two put it in opposite orders, each by more than any stated margin, and it's otherwise too close to tell if one is within that margin. Signs are counted likewise. A percentage is null where the mean size is within the margin. Agreement between methods doesn't show that they're right.", "quantities": [{"quantity": "the share of sites that aren't at charge +2 with the Fermi level at the conduction edge, before any hop, in %", "methods_and_checks": ["Plane-wave PAW DFT, in periodic amorphous cells of about 72 metal atoms that a learned potential quenched and r²SCAN relaxed. r²SCAN found the structures, and the hybrids are single points there. DD-PBE0 has 1/ε∞ of exact exchange, and HISS is a double range-separated hybrid. \"HSE06, relaxed\" is no single point, but has each structure converged again in HSE06. At each charge DFT relaxed starting structures about the site, and for a full shell that stayed there a learned potential proposed more. The lowest form at the site was taken, which needn't be the lowest in the cell. Where hops were searched, it then settled, step by step, into any lower minimum that it reaches with its electrons kept, either over less than 0.2 eV or, if that minimum is no hop away, by a way no higher than its lowest hop. Values are for the settled form unless they say otherwise. At charge 0 only forms with both H on metals were searched, and others may lie lower. At +2, which was searched less widely, the pair is H₂, or one H on metal with a hydroxyl near it. A formation energy has the Fermi level at the conduction edge, counts O from ½O₂ and H from ½H₂ at rest, and has Kumagai and Oba's correction for a charge's images. A level (q/q′) is the Fermi level at which those charges tie. Levels are counted from the same method's conduction edge in the perfect cell, with its atoms at rest, so a negative one is in the gap and a positive one in the band. A site that traps nothing in r²SCAN counts as a donor in the hybrids too, in which no search was made. From each method's conduction edge, 29 levels lay on average 0.57 eV higher in r²SCAN than in the RPA with G₀W₀'s edge, and 0.40 higher in HSE06 (19 and 14% of G₀W₀'s gap). DD-PBE0's and HISS's differed from the RPA's by 2 and 5% of it (root mean squares), though their gaps are 17% wider. In a larger sample r²SCAN's offset from the RPA was about 60% greater in Ga₂O₃ than in In-rich films, and HSE06's 35% (from seven and eight levels), so both probably understate a fall in levels with Ga. Shallow forms may ionise in a larger cell, and are commonest in films with little Ga. We found no measured thermodynamic level or formation energy of this defect in an amorphous film, so those and their trends with composition are unchecked. HSE06's gap of amorphous InGaZnO₄ is 21% under measured ones, and DD-PBE0's and HISS's are 8 to 9% over."], "members": [{"member": "In:Ga:Zn = 5:1:3, cooled at 10 K/ps", "note": "Of 6 sites.", "r²SCAN": 0.0, "HSE06": 0.0, "DD-PBE0": 0.0, "HISS": 0.0}, {"member": "In:Ga:Zn = 5:1:6, cooled at 10 K/ps", "note": "Of 7 sites.", "r²SCAN": 0.0, "HSE06": 0.0, "DD-PBE0": 0.0, "HISS": 0.0}], "agreement": {"margin": 29.0, "all methods": {"on_each_member's_sign": {"agree": 0, "disagree": 0, "too_close_to_tell": 2}, "on_each_pair's_order": {"agree": 0, "disagree": 0, "too_close_to_tell": 1}}, "HSE06 against r²SCAN": {"on_each_member's_sign": {"agree": 0, "disagree": 0, "too_close_to_tell": 2}, "on_each_pair's_order": {"agree": 0, "disagree": 0, "too_close_to_tell": 1}, "mean_difference": 0.0, "mean_absolute_difference_as_percent_of_the_mean_size": null, "mean_absolute_difference_in_changes_between_members_as_percent_of_their_mean_size": null}, "DD-PBE0 against r²SCAN": {"on_each_member's_sign": {"agree": 0, "disagree": 0, "too_close_to_tell": 2}, "on_each_pair's_order": {"agree": 0, "disagree": 0, "too_close_to_tell": 1}, "mean_difference": 0.0, "mean_absolute_difference_as_percent_of_the_mean_size": null, "mean_absolute_difference_in_changes_between_members_as_percent_of_their_mean_size": null}, "HISS against r²SCAN": {"on_each_member's_sign": {"agree": 0, "disagree": 0, "too_close_to_tell": 2}, "on_each_pair's_order": {"agree": 0, "disagree": 0, "too_close_to_tell": 1}, "mean_difference": 0.0, "mean_absolute_difference_as_percent_of_the_mean_size": null, "mean_absolute_difference_in_changes_between_members_as_percent_of_their_mean_size": null}}}, {"quantity": "the mean over sites of the level (+2/0) from the conduction edge, in eV", "methods_and_checks": ["Plane-wave PAW DFT, in periodic amorphous cells of about 72 metal atoms that a learned potential quenched and r²SCAN relaxed. r²SCAN found the structures, and the hybrids are single points there. DD-PBE0 has 1/ε∞ of exact exchange, and HISS is a double range-separated hybrid. \"HSE06, relaxed\" is no single point, but has each structure converged again in HSE06. At each charge DFT relaxed starting structures about the site, and for a full shell that stayed there a learned potential proposed more. The lowest form at the site was taken, which needn't be the lowest in the cell. Where hops were searched, it then settled, step by step, into any lower minimum that it reaches with its electrons kept, either over less than 0.2 eV or, if that minimum is no hop away, by a way no higher than its lowest hop. Values are for the settled form unless they say otherwise. At charge 0 only forms with both H on metals were searched, and others may lie lower. At +2, which was searched less widely, the pair is H₂, or one H on metal with a hydroxyl near it. A formation energy has the Fermi level at the conduction edge, counts O from ½O₂ and H from ½H₂ at rest, and has Kumagai and Oba's correction for a charge's images. A level (q/q′) is the Fermi level at which those charges tie. Levels are counted from the same method's conduction edge in the perfect cell, with its atoms at rest, so a negative one is in the gap and a positive one in the band. A site that has no such form, as one that traps nothing, has no value. Two sites of a cell that give the same values, as where they lead to one form, count once. The methods share their sites, so they can agree on a difference that is only the sites' scatter, and the margin is only about one standard error of a difference. From each method's conduction edge, 29 levels lay on average 0.57 eV higher in r²SCAN than in the RPA with G₀W₀'s edge, and 0.40 higher in HSE06 (19 and 14% of G₀W₀'s gap). DD-PBE0's and HISS's differed from the RPA's by 2 and 5% of it (root mean squares), though their gaps are 17% wider. In a larger sample r²SCAN's offset from the RPA was about 60% greater in Ga₂O₃ than in In-rich films, and HSE06's 35% (from seven and eight levels), so both probably understate a fall in levels with Ga. Shallow forms may ionise in a larger cell, and are commonest in films with little Ga. We found no measured thermodynamic level or formation energy of this defect in an amorphous film, so those and their trends with composition are unchecked. HSE06's gap of amorphous InGaZnO₄ is 21% under measured ones, and DD-PBE0's and HISS's are 8 to 9% over."], "members": [{"member": "In:Ga:Zn = 5:1:3, cooled at 10 K/ps", "note": "Over 6 of 6 sites, with a standard error of about 0.11.", "r²SCAN": 1.1, "HSE06": 0.95, "DD-PBE0": 0.63, "HISS": 0.57, "HSE06, relaxed": 0.91}, {"member": "In:Ga:Zn = 5:1:6, cooled at 10 K/ps", "note": "Over 7 of 7 sites, with a standard error of about 0.09. At 1 of those 7 sites it rests on a form that is shallow in r²SCAN, with a filled level over the conduction edge or within 0.3 eV of it, and half or more of such forms ionised in a larger cell.", "HSE06": 0.81, "DD-PBE0": 0.49, "HISS": 0.48, "HSE06, relaxed": 0.77}]}, {"quantity": "the mean over sites of the level (+2/0) from the conduction edge once each charge has made the most downhill of its lowest few hops, if any, in eV", "methods_and_checks": ["Plane-wave PAW DFT, in periodic amorphous cells of about 72 metal atoms that a learned potential quenched and r²SCAN relaxed. r²SCAN found the structures, and the hybrids are single points there. DD-PBE0 has 1/ε∞ of exact exchange, and HISS is a double range-separated hybrid. \"HSE06, relaxed\" is no single point, but has each structure converged again in HSE06. At each charge DFT relaxed starting structures about the site, and for a full shell that stayed there a learned potential proposed more. The lowest form at the site was taken, which needn't be the lowest in the cell. Where hops were searched, it then settled, step by step, into any lower minimum that it reaches with its electrons kept, either over less than 0.2 eV or, if that minimum is no hop away, by a way no higher than its lowest hop. Values are for the settled form unless they say otherwise. At charge 0 only forms with both H on metals were searched, and others may lie lower. At +2, which was searched less widely, the pair is H₂, or one H on metal with a hydroxyl near it. A formation energy has the Fermi level at the conduction edge, counts O from ½O₂ and H from ½H₂ at rest, and has Kumagai and Oba's correction for a charge's images. A level (q/q′) is the Fermi level at which those charges tie. Levels are counted from the same method's conduction edge in the perfect cell, with its atoms at rest, so a negative one is in the gap and a positive one in the band. A site that has no such form, as one that traps nothing, has no value. Two sites of a cell that give the same values, as where they lead to one form, count once. The methods share their sites, so they can agree on a difference that is only the sites' scatter, and the margin is only about one standard error of a difference. From each method's conduction edge, 29 levels lay on average 0.57 eV higher in r²SCAN than in the RPA with G₀W₀'s edge, and 0.40 higher in HSE06 (19 and 14% of G₀W₀'s gap). DD-PBE0's and HISS's differed from the RPA's by 2 and 5% of it (root mean squares), though their gaps are 17% wider. In a larger sample r²SCAN's offset from the RPA was about 60% greater in Ga₂O₃ than in In-rich films, and HSE06's 35% (from seven and eight levels), so both probably understate a fall in levels with Ga. Shallow forms may ionise in a larger cell, and are commonest in films with little Ga. We found no measured thermodynamic level or formation energy of this defect in an amorphous film, so those and their trends with composition are unchecked. HSE06's gap of amorphous InGaZnO₄ is 21% under measured ones, and DD-PBE0's and HISS's are 8 to 9% over."], "members": [{"member": "In:Ga:Zn = 5:1:3, cooled at 10 K/ps", "note": "Over 6 of 6 sites, with a standard error of about 0.07.", "r²SCAN": 0.97, "HSE06": 0.81, "DD-PBE0": 0.49, "HISS": 0.42, "HSE06, relaxed": 0.78}, {"member": "In:Ga:Zn = 5:1:6, cooled at 10 K/ps", "note": "Over 7 of 7 sites, with a standard error of about 0.11. At 1 of those 7 sites it rests on a form that is shallow in r²SCAN, with a filled level over the conduction edge or within 0.3 eV of it, and half or more of such forms ionised in a larger cell.", "r²SCAN": 0.89, "HSE06": 0.75, "DD-PBE0": 0.43, "HISS": 0.41, "HSE06, relaxed": 0.72}], "agreement": {"margin": 0.15, "all methods": {"on_each_member's_sign": {"agree": 2, "disagree": 0}, "on_each_pair's_order": {"agree": 0, "disagree": 0, "too_close_to_tell": 1}}, "HSE06 against r²SCAN": {"on_each_member's_sign": {"agree": 2, "disagree": 0}, "on_each_pair's_order": {"agree": 0, "disagree": 0, "too_close_to_tell": 1}, "mean_difference": -0.15, "mean_absolute_difference_as_percent_of_the_mean_size": 16.1, "mean_absolute_difference_in_changes_between_members_as_percent_of_their_mean_size": null}, "DD-PBE0 against r²SCAN": {"on_each_member's_sign": {"agree": 2, "disagree": 0}, "on_each_pair's_order": {"agree": 0, "disagree": 0, "too_close_to_tell": 1}, "mean_difference": -0.47, "mean_absolute_difference_as_percent_of_the_mean_size": 50.5, "mean_absolute_difference_in_changes_between_members_as_percent_of_their_mean_size": null}, "HISS against r²SCAN": {"on_each_member's_sign": {"agree": 2, "disagree": 0}, "on_each_pair's_order": {"agree": 0, "disagree": 0, "too_close_to_tell": 1}, "mean_difference": -0.515, "mean_absolute_difference_as_percent_of_the_mean_size": 55.4, "mean_absolute_difference_in_changes_between_members_as_percent_of_their_mean_size": null}, "HSE06, relaxed against r²SCAN": {"on_each_member's_sign": {"agree": 2, "disagree": 0}, "on_each_pair's_order": {"agree": 0, "disagree": 0, "too_close_to_tell": 1}, "mean_difference": -0.18, "mean_absolute_difference_as_percent_of_the_mean_size": 19.4, "mean_absolute_difference_in_changes_between_members_as_percent_of_their_mean_size": null}}}, {"quantity": "the mean over sites of the formation energy at charge +2, in eV", "methods_and_checks": ["Plane-wave PAW DFT, in periodic amorphous cells of about 72 metal atoms that a learned potential quenched and r²SCAN relaxed. r²SCAN found the structures, and the hybrids are single points there. DD-PBE0 has 1/ε∞ of exact exchange, and HISS is a double range-separated hybrid. \"HSE06, relaxed\" is no single point, but has each structure converged again in HSE06. At each charge DFT relaxed starting structures about the site, and for a full shell that stayed there a learned potential proposed more. The lowest form at the site was taken, which needn't be the lowest in the cell. Where hops were searched, it then settled, step by step, into any lower minimum that it reaches with its electrons kept, either over less than 0.2 eV or, if that minimum is no hop away, by a way no higher than its lowest hop. Values are for the settled form unless they say otherwise. At charge 0 only forms with both H on metals were searched, and others may lie lower. At +2, which was searched less widely, the pair is H₂, or one H on metal with a hydroxyl near it. A formation energy has the Fermi level at the conduction edge, counts O from ½O₂ and H from ½H₂ at rest, and has Kumagai and Oba's correction for a charge's images. A level (q/q′) is the Fermi level at which those charges tie. Levels are counted from the same method's conduction edge in the perfect cell, with its atoms at rest, so a negative one is in the gap and a positive one in the band. A site that has no such form, as one that traps nothing, has no value. Two sites of a cell that give the same values, as where they lead to one form, count once. The methods share their sites, so they can agree on a difference that is only the sites' scatter, and the margin is only about one standard error of a difference. From each method's conduction edge, 29 levels lay on average 0.57 eV higher in r²SCAN than in the RPA with G₀W₀'s edge, and 0.40 higher in HSE06 (19 and 14% of G₀W₀'s gap). DD-PBE0's and HISS's differed from the RPA's by 2 and 5% of it (root mean squares), though their gaps are 17% wider. In a larger sample r²SCAN's offset from the RPA was about 60% greater in Ga₂O₃ than in In-rich films, and HSE06's 35% (from seven and eight levels), so both probably understate a fall in levels with Ga. Shallow forms may ionise in a larger cell, and are commonest in films with little Ga. We found no measured thermodynamic level or formation energy of this defect in an amorphous film, so those and their trends with composition are unchecked. HSE06's gap of amorphous InGaZnO₄ is 21% under measured ones, and DD-PBE0's and HISS's are 8 to 9% over."], "members": [{"member": "In:Ga:Zn = 5:1:3, cooled at 10 K/ps", "note": "Over 6 of 6 sites, with a standard error of about 0.14.", "r²SCAN": 1.56, "HSE06": 1.7, "DD-PBE0": 2.35, "HISS": 2.66, "HSE06, relaxed": 1.78}, {"member": "In:Ga:Zn = 5:1:6, cooled at 10 K/ps", "note": "Over 7 of 7 sites, with a standard error of about 0.20.", "r²SCAN": 1.63, "HSE06": 1.74, "DD-PBE0": 2.39, "HISS": 2.62, "HSE06, relaxed": 1.81}], "agreement": {"margin": 0.29, "all methods": {"on_each_member's_sign": {"agree": 2, "disagree": 0}, "on_each_pair's_order": {"agree": 0, "disagree": 0, "too_close_to_tell": 1}}, "HSE06 against r²SCAN": {"on_each_member's_sign": {"agree": 2, "disagree": 0}, "on_each_pair's_order": {"agree": 0, "disagree": 0, "too_close_to_tell": 1}, "mean_difference": 0.125, "mean_absolute_difference_as_percent_of_the_mean_size": 7.8, "mean_absolute_difference_in_changes_between_members_as_percent_of_their_mean_size": null}, "DD-PBE0 against r²SCAN": {"on_each_member's_sign": {"agree": 2, "disagree": 0}, "on_each_pair's_order": {"agree": 0, "disagree": 0, "too_close_to_tell": 1}, "mean_difference": 0.775, "mean_absolute_difference_as_percent_of_the_mean_size": 48.6, "mean_absolute_difference_in_changes_between_members_as_percent_of_their_mean_size": null}, "HISS against r²SCAN": {"on_each_member's_sign": {"agree": 2, "disagree": 0}, "on_each_pair's_order": {"agree": 0, "disagree": 0, "too_close_to_tell": 1}, "mean_difference": 1.05, "mean_absolute_difference_as_percent_of_the_mean_size": 65.5, "mean_absolute_difference_in_changes_between_members_as_percent_of_their_mean_size": null}, "HSE06, relaxed against r²SCAN": {"on_each_member's_sign": {"agree": 2, "disagree": 0}, "on_each_pair's_order": {"agree": 0, "disagree": 0, "too_close_to_tell": 1}, "mean_difference": 0.2, "mean_absolute_difference_as_percent_of_the_mean_size": 12.5, "mean_absolute_difference_in_changes_between_members_as_percent_of_their_mean_size": null}}}, {"quantity": "the mean over sites of the formation energy at charge 0, in eV", "methods_and_checks": ["Plane-wave PAW DFT, in periodic amorphous cells of about 72 metal atoms that a learned potential quenched and r²SCAN relaxed. r²SCAN found the structures, and the hybrids are single points there. DD-PBE0 has 1/ε∞ of exact exchange, and HISS is a double range-separated hybrid. \"HSE06, relaxed\" is no single point, but has each structure converged again in HSE06. At each charge DFT relaxed starting structures about the site, and for a full shell that stayed there a learned potential proposed more. The lowest form at the site was taken, which needn't be the lowest in the cell. Where hops were searched, it then settled, step by step, into any lower minimum that it reaches with its electrons kept, either over less than 0.2 eV or, if that minimum is no hop away, by a way no higher than its lowest hop. Values are for the settled form unless they say otherwise. At charge 0 only forms with both H on metals were searched, and others may lie lower. At +2, which was searched less widely, the pair is H₂, or one H on metal with a hydroxyl near it. A formation energy has the Fermi level at the conduction edge, counts O from ½O₂ and H from ½H₂ at rest, and has Kumagai and Oba's correction for a charge's images. A level (q/q′) is the Fermi level at which those charges tie. Levels are counted from the same method's conduction edge in the perfect cell, with its atoms at rest, so a negative one is in the gap and a positive one in the band. A site that has no such form, as one that traps nothing, has no value. Two sites of a cell that give the same values, as where they lead to one form, count once. The methods share their sites, so they can agree on a difference that is only the sites' scatter, and the margin is only about one standard error of a difference. From each method's conduction edge, 29 levels lay on average 0.57 eV higher in r²SCAN than in the RPA with G₀W₀'s edge, and 0.40 higher in HSE06 (19 and 14% of G₀W₀'s gap). DD-PBE0's and HISS's differed from the RPA's by 2 and 5% of it (root mean squares), though their gaps are 17% wider. In a larger sample r²SCAN's offset from the RPA was about 60% greater in Ga₂O₃ than in In-rich films, and HSE06's 35% (from seven and eight levels), so both probably understate a fall in levels with Ga. Shallow forms may ionise in a larger cell, and are commonest in films with little Ga. We found no measured thermodynamic level or formation energy of this defect in an amorphous film, so those and their trends with composition are unchecked. HSE06's gap of amorphous InGaZnO₄ is 21% under measured ones, and DD-PBE0's and HISS's are 8 to 9% over."], "members": [{"member": "In:Ga:Zn = 5:1:3, cooled at 10 K/ps", "note": "Over 6 of 6 sites, with a standard error of about 0.24.", "r²SCAN": 3.77, "HSE06": 3.6, "DD-PBE0": 3.6, "HISS": 3.79, "HSE06, relaxed": 3.6}, {"member": "In:Ga:Zn = 5:1:6, cooled at 10 K/ps", "note": "Over 7 of 7 sites, with a standard error of about 0.12. At 1 of those 7 sites it rests on a form that is shallow in r²SCAN, with a filled level over the conduction edge or within 0.3 eV of it, and half or more of such forms ionised in a larger cell.", "r²SCAN": 3.51, "HSE06": 3.36, "DD-PBE0": 3.37, "HISS": 3.58, "HSE06, relaxed": 3.36}], "agreement": {"margin": 0.34, "all methods": {"on_each_member's_sign": {"agree": 2, "disagree": 0}, "on_each_pair's_order": {"agree": 0, "disagree": 0, "too_close_to_tell": 1}}, "HSE06 against r²SCAN": {"on_each_member's_sign": {"agree": 2, "disagree": 0}, "on_each_pair's_order": {"agree": 0, "disagree": 0, "too_close_to_tell": 1}, "mean_difference": -0.16, "mean_absolute_difference_as_percent_of_the_mean_size": 4.4, "mean_absolute_difference_in_changes_between_members_as_percent_of_their_mean_size": null}, "DD-PBE0 against r²SCAN": {"on_each_member's_sign": {"agree": 2, "disagree": 0}, "on_each_pair's_order": {"agree": 0, "disagree": 0, "too_close_to_tell": 1}, "mean_difference": -0.155, "mean_absolute_difference_as_percent_of_the_mean_size": 4.3, "mean_absolute_difference_in_changes_between_members_as_percent_of_their_mean_size": null}, "HISS against r²SCAN": {"on_each_member's_sign": {"agree": 2, "disagree": 0}, "on_each_pair's_order": {"agree": 0, "disagree": 0, "too_close_to_tell": 1}, "mean_difference": 0.045, "mean_absolute_difference_as_percent_of_the_mean_size": 1.2, "mean_absolute_difference_in_changes_between_members_as_percent_of_their_mean_size": null}, "HSE06, relaxed against r²SCAN": {"on_each_member's_sign": {"agree": 2, "disagree": 0}, "on_each_pair's_order": {"agree": 0, "disagree": 0, "too_close_to_tell": 1}, "mean_difference": -0.16, "mean_absolute_difference_as_percent_of_the_mean_size": 4.4, "mean_absolute_difference_in_changes_between_members_as_percent_of_their_mean_size": null}}}, {"quantity": "the mean over sites of the barrier of the lowest hop found at charge 0 (H moves among the metals), in eV", "methods_and_checks": ["Plane-wave PAW DFT, in periodic amorphous cells of about 72 metal atoms that a learned potential quenched and r²SCAN relaxed. r²SCAN found the structures, and the hybrids are single points there. DD-PBE0 has 1/ε∞ of exact exchange, and HISS is a double range-separated hybrid. \"HSE06, relaxed\" is no single point, but has each structure converged again in HSE06. At each charge DFT relaxed starting structures about the site, and for a full shell that stayed there a learned potential proposed more. The lowest form at the site was taken, which needn't be the lowest in the cell. Where hops were searched, it then settled, step by step, into any lower minimum that it reaches with its electrons kept, either over less than 0.2 eV or, if that minimum is no hop away, by a way no higher than its lowest hop. Values are for the settled form unless they say otherwise. At charge 0 only forms with both H on metals were searched, and others may lie lower. At +2, which was searched less widely, the pair is H₂, or one H on metal with a hydroxyl near it. A hop moves an O or H by over 1.5 Å to another site, or changes what an H is bonded to. It keeps any trapped electrons at every minimum and saddle on its way, and in r²SCAN has a barrier back of at least 0.15 eV. Its barrier is r²SCAN's highest saddle over the start, with no zero-point energy or correction for images. Where it has several, those within 0.1 eV of that one were tested too, and some lower ones, as where its prefactor is large. Its rate adds the waiting time over any of them that lengthens the wait by a quarter or more in some method. An untested one may still be the slowest. A rate is along that one way, and counts no time in any minimum but the start. A hop's end may fall further. A single hop may be undone, so these aren't the activation energies of diffusion. A hop is a site's lowest of its sort in r²SCAN, even where the defect would sooner ionise. A site has no value where none of that sort was converged, and may have none where its search suggests a lower one, so those that have one needn't be typical. Nor has it one in a method in which the hop is shallow, with a filled level at its start or a counted saddle over the conduction edge or within 0.3 eV of it. Two sites of a cell that give the same values, as where they lead to one form, count once. The methods share their sites, so they can agree on a difference that is only the sites' scatter, and the margin is only about one standard error of a difference. Against the RPA at the same structures, 36 barriers of defects with H were on average 12% lower in r²SCAN, and 7 to 8% in HSE06 and DD-PBE0, while HISS's scattered by 12%. For 24 of bare vacancies, the root mean square difference was 5% in HSE06 and DD-PBE0, 10% in r²SCAN and 14% in HISS. Converged again in cells eight times as large, in r²SCAN at the lower cutoff, 61 barriers moved by 0.10 eV (root mean square; 12% of their mean), and most where the defect rearranges the film widely. Nine more had saddles whose filled level lay over r²SCAN's conduction edge or within 0.3 eV of it, and at least four of those ionised. Even with their electrons kept at the defect, the nine fell by 25% on average (17% in HSE06 at those structures), and two by over 75%. We found no measured barrier or rate that is known to be this defect's, so these values are unchecked. Models of films' anneals and transistors' drift that were built on like calculations have missed their tests against measurements."], "members": [{"member": "In:Ga:Zn = 5:1:3, cooled at 10 K/ps", "note": "Over 6 of 6 sites, with a standard error of about 0.25."}, {"member": "In:Ga:Zn = 5:1:6, cooled at 10 K/ps", "note": "Over 6 of 7 sites, with a standard error of about 0.20.", "r²SCAN": 0.69, "HSE06": 0.7, "DD-PBE0": 0.7, "HISS": 0.71, "HSE06, relaxed": 0.7}]}, {"quantity": "the mean over sites of log10 of the rate per second of the lowest hop found at charge 0 (H moves among the metals), at 400 °C", "methods_and_checks": ["Plane-wave PAW DFT, in periodic amorphous cells of about 72 metal atoms that a learned potential quenched and r²SCAN relaxed. r²SCAN found the structures, and the hybrids are single points there. DD-PBE0 has 1/ε∞ of exact exchange, and HISS is a double range-separated hybrid. \"HSE06, relaxed\" is no single point, but has each structure converged again in HSE06. At each charge DFT relaxed starting structures about the site, and for a full shell that stayed there a learned potential proposed more. The lowest form at the site was taken, which needn't be the lowest in the cell. Where hops were searched, it then settled, step by step, into any lower minimum that it reaches with its electrons kept, either over less than 0.2 eV or, if that minimum is no hop away, by a way no higher than its lowest hop. Values are for the settled form unless they say otherwise. At charge 0 only forms with both H on metals were searched, and others may lie lower. At +2, which was searched less widely, the pair is H₂, or one H on metal with a hydroxyl near it. A hop moves an O or H by over 1.5 Å to another site, or changes what an H is bonded to. It keeps any trapped electrons at every minimum and saddle on its way, and in r²SCAN has a barrier back of at least 0.15 eV. Its barrier is r²SCAN's highest saddle over the start, with no zero-point energy or correction for images. Where it has several, those within 0.1 eV of that one were tested too, and some lower ones, as where its prefactor is large. Its rate adds the waiting time over any of them that lengthens the wait by a quarter or more in some method. An untested one may still be the slowest. A rate is along that one way, and counts no time in any minimum but the start. A hop's end may fall further. A single hop may be undone, so these aren't the activation energies of diffusion. A hop is a site's lowest of its sort in r²SCAN, even where the defect would sooner ionise. A site has no value where none of that sort was converged, and may have none where its search suggests a lower one, so those that have one needn't be typical. Nor has it one in a method in which the hop is shallow, with a filled level at its start or a counted saddle over the conduction edge or within 0.3 eV of it. Rates are from harmonic transition-state theory with quantum modes and no thermal expansion, times Skodje and Truhlar's tunnelling factor for a parabolic barrier. A prefactor is one saddle's rate divided by exp(−barrier/kT), so it includes the zero-point energy, which the barrier leaves out. Every method's rate has r²SCAN's prefactor, in which any other mode within 15 cm⁻¹ of zero counts as 15. Two sites of a cell that give the same values, as where they lead to one form, count once. The methods share their sites, so they can agree on a difference that is only the sites' scatter, and the margin is only about one standard error of a difference. Against the RPA at the same structures, 36 barriers of defects with H were on average 12% lower in r²SCAN, and 7 to 8% in HSE06 and DD-PBE0, while HISS's scattered by 12%. For 24 of bare vacancies, the root mean square difference was 5% in HSE06 and DD-PBE0, 10% in r²SCAN and 14% in HISS. Converged again in cells eight times as large, in r²SCAN at the lower cutoff, 61 barriers moved by 0.10 eV (root mean square; 12% of their mean), and most where the defect rearranges the film widely. Nine more had saddles whose filled level lay over r²SCAN's conduction edge or within 0.3 eV of it, and at least four of those ionised. Even with their electrons kept at the defect, the nine fell by 25% on average (17% in HSE06 at those structures), and two by over 75%. We found no measured barrier or rate that is known to be this defect's, so these values are unchecked. Models of films' anneals and transistors' drift that were built on like calculations have missed their tests against measurements."], "members": [{"member": "In:Ga:Zn = 5:1:3, cooled at 10 K/ps", "note": "Over 6 of 6 sites, with a standard error of about 1.72.", "r²SCAN": 7.9, "HSE06": 7.3, "DD-PBE0": 7.3, "HISS": 6.5, "HSE06, relaxed": 7.3}, {"member": "In:Ga:Zn = 5:1:6, cooled at 10 K/ps", "note": "Over 6 of 7 sites, with a standard error of about 1.49.", "r²SCAN": 7.9, "HSE06": 7.8, "DD-PBE0": 7.8, "HISS": 7.7, "HSE06, relaxed": 7.8}], "agreement": {"margin": 2.44, "all methods": {"on_each_member's_sign": {"agree": 2, "disagree": 0}, "on_each_pair's_order": {"agree": 0, "disagree": 0, "too_close_to_tell": 1}}, "HSE06 against r²SCAN": {"on_each_member's_sign": {"agree": 2, "disagree": 0}, "on_each_pair's_order": {"agree": 0, "disagree": 0, "too_close_to_tell": 1}, "mean_difference": -0.35, "mean_absolute_difference_as_percent_of_the_mean_size": 4.4, "mean_absolute_difference_in_changes_between_members_as_percent_of_their_mean_size": null}, "DD-PBE0 against r²SCAN": {"on_each_member's_sign": {"agree": 2, "disagree": 0}, "on_each_pair's_order": {"agree": 0, "disagree": 0, "too_close_to_tell": 1}, "mean_difference": -0.35, "mean_absolute_difference_as_percent_of_the_mean_size": 4.4, "mean_absolute_difference_in_changes_between_members_as_percent_of_their_mean_size": null}, "HISS against r²SCAN": {"on_each_member's_sign": {"agree": 2, "disagree": 0}, "on_each_pair's_order": {"agree": 0, "disagree": 0, "too_close_to_tell": 1}, "mean_difference": -0.8, "mean_absolute_difference_as_percent_of_the_mean_size": 10.1, "mean_absolute_difference_in_changes_between_members_as_percent_of_their_mean_size": null}, "HSE06, relaxed against r²SCAN": {"on_each_member's_sign": {"agree": 2, "disagree": 0}, "on_each_pair's_order": {"agree": 0, "disagree": 0, "too_close_to_tell": 1}, "mean_difference": -0.35, "mean_absolute_difference_as_percent_of_the_mean_size": 4.4, "mean_absolute_difference_in_changes_between_members_as_percent_of_their_mean_size": null}}}, {"quantity": "the mean over sites of the barrier of the lowest hop found at charge 0 (from two H on metals to one H on metal and a hydroxyl), in eV", "methods_and_checks": ["Plane-wave PAW DFT, in periodic amorphous cells of about 72 metal atoms that a learned potential quenched and r²SCAN relaxed. r²SCAN found the structures, and the hybrids are single points there. DD-PBE0 has 1/ε∞ of exact exchange, and HISS is a double range-separated hybrid. \"HSE06, relaxed\" is no single point, but has each structure converged again in HSE06. At each charge DFT relaxed starting structures about the site, and for a full shell that stayed there a learned potential proposed more. The lowest form at the site was taken, which needn't be the lowest in the cell. Where hops were searched, it then settled, step by step, into any lower minimum that it reaches with its electrons kept, either over less than 0.2 eV or, if that minimum is no hop away, by a way no higher than its lowest hop. Values are for the settled form unless they say otherwise. At charge 0 only forms with both H on metals were searched, and others may lie lower. At +2, which was searched less widely, the pair is H₂, or one H on metal with a hydroxyl near it. A hop moves an O or H by over 1.5 Å to another site, or changes what an H is bonded to. It keeps any trapped electrons at every minimum and saddle on its way, and in r²SCAN has a barrier back of at least 0.15 eV. Its barrier is r²SCAN's highest saddle over the start, with no zero-point energy or correction for images. Where it has several, those within 0.1 eV of that one were tested too, and some lower ones, as where its prefactor is large. Its rate adds the waiting time over any of them that lengthens the wait by a quarter or more in some method. An untested one may still be the slowest. A rate is along that one way, and counts no time in any minimum but the start. A hop's end may fall further. A single hop may be undone, so these aren't the activation energies of diffusion. A hop is a site's lowest of its sort in r²SCAN, even where the defect would sooner ionise. A site has no value where none of that sort was converged, and may have none where its search suggests a lower one, so those that have one needn't be typical. Nor has it one in a method in which the hop is shallow, with a filled level at its start or a counted saddle over the conduction edge or within 0.3 eV of it. Two sites of a cell that give the same values, as where they lead to one form, count once. The methods share their sites, so they can agree on a difference that is only the sites' scatter, and the margin is only about one standard error of a difference. Against the RPA at the same structures, 36 barriers of defects with H were on average 12% lower in r²SCAN, and 7 to 8% in HSE06 and DD-PBE0, while HISS's scattered by 12%. For 24 of bare vacancies, the root mean square difference was 5% in HSE06 and DD-PBE0, 10% in r²SCAN and 14% in HISS. Converged again in cells eight times as large, in r²SCAN at the lower cutoff, 61 barriers moved by 0.10 eV (root mean square; 12% of their mean), and most where the defect rearranges the film widely. Nine more had saddles whose filled level lay over r²SCAN's conduction edge or within 0.3 eV of it, and at least four of those ionised. Even with their electrons kept at the defect, the nine fell by 25% on average (17% in HSE06 at those structures), and two by over 75%. We found no measured barrier or rate that is known to be this defect's, so these values are unchecked. Models of films' anneals and transistors' drift that were built on like calculations have missed their tests against measurements."], "members": [{"member": "In:Ga:Zn = 5:1:3, cooled at 10 K/ps", "note": "Over 4 of 6 sites, with a standard error of about 0.19. In r²SCAN the hop is shallow at 3 of them, where a larger cell would probably lower its barrier.", "HSE06": 1.37, "DD-PBE0": 1.38, "HISS": 1.5, "HSE06, relaxed": 1.37}, {"member": "In:Ga:Zn = 5:1:6, cooled at 10 K/ps", "note": "Over 6 of 7 sites, with a standard error of about 0.09. In r²SCAN the hop is shallow at 2 of them, where a larger cell would probably lower its barrier.", "HSE06": 1.31, "DD-PBE0": 1.33, "HISS": 1.51, "HSE06, relaxed": 1.31}], "agreement": {"margin": 0.26, "all methods": {"on_each_member's_sign": {"agree": 2, "disagree": 0}, "on_each_pair's_order": {"agree": 0, "disagree": 0, "too_close_to_tell": 1}}, "DD-PBE0 against HSE06": {"on_each_member's_sign": {"agree": 2, "disagree": 0}, "on_each_pair's_order": {"agree": 0, "disagree": 0, "too_close_to_tell": 1}, "mean_difference": 0.015, "mean_absolute_difference_as_percent_of_the_mean_size": 1.1, "mean_absolute_difference_in_changes_between_members_as_percent_of_their_mean_size": null}, "HISS against HSE06": {"on_each_member's_sign": {"agree": 2, "disagree": 0}, "on_each_pair's_order": {"agree": 0, "disagree": 0, "too_close_to_tell": 1}, "mean_difference": 0.165, "mean_absolute_difference_as_percent_of_the_mean_size": 12.3, "mean_absolute_difference_in_changes_between_members_as_percent_of_their_mean_size": null}, "HSE06, relaxed against HSE06": {"on_each_member's_sign": {"agree": 2, "disagree": 0}, "on_each_pair's_order": {"agree": 0, "disagree": 0, "too_close_to_tell": 1}, "mean_difference": 0.0, "mean_absolute_difference_as_percent_of_the_mean_size": 0.0, "mean_absolute_difference_in_changes_between_members_as_percent_of_their_mean_size": null}}}, {"quantity": "the mean over sites of log10 of the rate per second of the lowest hop found at charge 0 (from two H on metals to one H on metal and a hydroxyl), at 400 °C", "methods_and_checks": ["Plane-wave PAW DFT, in periodic amorphous cells of about 72 metal atoms that a learned potential quenched and r²SCAN relaxed. r²SCAN found the structures, and the hybrids are single points there. DD-PBE0 has 1/ε∞ of exact exchange, and HISS is a double range-separated hybrid. \"HSE06, relaxed\" is no single point, but has each structure converged again in HSE06. At each charge DFT relaxed starting structures about the site, and for a full shell that stayed there a learned potential proposed more. The lowest form at the site was taken, which needn't be the lowest in the cell. Where hops were searched, it then settled, step by step, into any lower minimum that it reaches with its electrons kept, either over less than 0.2 eV or, if that minimum is no hop away, by a way no higher than its lowest hop. Values are for the settled form unless they say otherwise. At charge 0 only forms with both H on metals were searched, and others may lie lower. At +2, which was searched less widely, the pair is H₂, or one H on metal with a hydroxyl near it. A hop moves an O or H by over 1.5 Å to another site, or changes what an H is bonded to. It keeps any trapped electrons at every minimum and saddle on its way, and in r²SCAN has a barrier back of at least 0.15 eV. Its barrier is r²SCAN's highest saddle over the start, with no zero-point energy or correction for images. Where it has several, those within 0.1 eV of that one were tested too, and some lower ones, as where its prefactor is large. Its rate adds the waiting time over any of them that lengthens the wait by a quarter or more in some method. An untested one may still be the slowest. A rate is along that one way, and counts no time in any minimum but the start. A hop's end may fall further. A single hop may be undone, so these aren't the activation energies of diffusion. A hop is a site's lowest of its sort in r²SCAN, even where the defect would sooner ionise. A site has no value where none of that sort was converged, and may have none where its search suggests a lower one, so those that have one needn't be typical. Nor has it one in a method in which the hop is shallow, with a filled level at its start or a counted saddle over the conduction edge or within 0.3 eV of it. Rates are from harmonic transition-state theory with quantum modes and no thermal expansion, times Skodje and Truhlar's tunnelling factor for a parabolic barrier. A prefactor is one saddle's rate divided by exp(−barrier/kT), so it includes the zero-point energy, which the barrier leaves out. Every method's rate has r²SCAN's prefactor, in which any other mode within 15 cm⁻¹ of zero counts as 15. Two sites of a cell that give the same values, as where they lead to one form, count once. The methods share their sites, so they can agree on a difference that is only the sites' scatter, and the margin is only about one standard error of a difference. Against the RPA at the same structures, 36 barriers of defects with H were on average 12% lower in r²SCAN, and 7 to 8% in HSE06 and DD-PBE0, while HISS's scattered by 12%. For 24 of bare vacancies, the root mean square difference was 5% in HSE06 and DD-PBE0, 10% in r²SCAN and 14% in HISS. Converged again in cells eight times as large, in r²SCAN at the lower cutoff, 61 barriers moved by 0.10 eV (root mean square; 12% of their mean), and most where the defect rearranges the film widely. Nine more had saddles whose filled level lay over r²SCAN's conduction edge or within 0.3 eV of it, and at least four of those ionised. Even with their electrons kept at the defect, the nine fell by 25% on average (17% in HSE06 at those structures), and two by over 75%. We found no measured barrier or rate that is known to be this defect's, so these values are unchecked. Models of films' anneals and transistors' drift that were built on like calculations have missed their tests against measurements."], "members": [{"member": "In:Ga:Zn = 5:1:3, cooled at 10 K/ps", "note": "Over 4 of 6 sites, with a standard error of about 1.60. In r²SCAN the hop is shallow at 3 of them, where a larger cell would probably lower its barrier.", "HSE06": 3.4, "DD-PBE0": 3.3, "HISS": 2.4, "HSE06, relaxed": 3.4}, {"member": "In:Ga:Zn = 5:1:6, cooled at 10 K/ps", "note": "Over 6 of 7 sites, with a standard error of about 0.67. In r²SCAN the hop is shallow at 2 of them, where a larger cell would probably lower its barrier.", "HSE06": 4.2, "DD-PBE0": 4.1, "HISS": 2.7, "HSE06, relaxed": 4.3}], "agreement": {"margin": 2.26, "all methods": {"on_each_member's_sign": {"agree": 2, "disagree": 0}, "on_each_pair's_order": {"agree": 0, "disagree": 0, "too_close_to_tell": 1}}, "DD-PBE0 against HSE06": {"on_each_member's_sign": {"agree": 2, "disagree": 0}, "on_each_pair's_order": {"agree": 0, "disagree": 0, "too_close_to_tell": 1}, "mean_difference": -0.1, "mean_absolute_difference_as_percent_of_the_mean_size": 2.6, "mean_absolute_difference_in_changes_between_members_as_percent_of_their_mean_size": null}, "HISS against HSE06": {"on_each_member's_sign": {"agree": 2, "disagree": 0}, "on_each_pair's_order": {"agree": 0, "disagree": 0, "too_close_to_tell": 1}, "mean_difference": -1.25, "mean_absolute_difference_as_percent_of_the_mean_size": 32.9, "mean_absolute_difference_in_changes_between_members_as_percent_of_their_mean_size": null}, "HSE06, relaxed against HSE06": {"on_each_member's_sign": {"agree": 2, "disagree": 0}, "on_each_pair's_order": {"agree": 0, "disagree": 0, "too_close_to_tell": 1}, "mean_difference": 0.05, "mean_absolute_difference_as_percent_of_the_mean_size": 1.3, "mean_absolute_difference_in_changes_between_members_as_percent_of_their_mean_size": null}}}, {"quantity": "the mean over sites of the barrier of the lowest hop found at charge 0 (from two H on metals to H₂), in eV", "methods_and_checks": ["Plane-wave PAW DFT, in periodic amorphous cells of about 72 metal atoms that a learned potential quenched and r²SCAN relaxed. r²SCAN found the structures, and the hybrids are single points there. DD-PBE0 has 1/ε∞ of exact exchange, and HISS is a double range-separated hybrid. \"HSE06, relaxed\" is no single point, but has each structure converged again in HSE06. At each charge DFT relaxed starting structures about the site, and for a full shell that stayed there a learned potential proposed more. The lowest form at the site was taken, which needn't be the lowest in the cell. Where hops were searched, it then settled, step by step, into any lower minimum that it reaches with its electrons kept, either over less than 0.2 eV or, if that minimum is no hop away, by a way no higher than its lowest hop. Values are for the settled form unless they say otherwise. At charge 0 only forms with both H on metals were searched, and others may lie lower. At +2, which was searched less widely, the pair is H₂, or one H on metal with a hydroxyl near it. A hop moves an O or H by over 1.5 Å to another site, or changes what an H is bonded to. It keeps any trapped electrons at every minimum and saddle on its way, and in r²SCAN has a barrier back of at least 0.15 eV. Its barrier is r²SCAN's highest saddle over the start, with no zero-point energy or correction for images. Where it has several, those within 0.1 eV of that one were tested too, and some lower ones, as where its prefactor is large. Its rate adds the waiting time over any of them that lengthens the wait by a quarter or more in some method. An untested one may still be the slowest. A rate is along that one way, and counts no time in any minimum but the start. A hop's end may fall further. A single hop may be undone, so these aren't the activation energies of diffusion. A hop is a site's lowest of its sort in r²SCAN, even where the defect would sooner ionise. A site has no value where none of that sort was converged, and may have none where its search suggests a lower one, so those that have one needn't be typical. Nor has it one in a method in which the hop is shallow, with a filled level at its start or a counted saddle over the conduction edge or within 0.3 eV of it. Two sites of a cell that give the same values, as where they lead to one form, count once. The methods share their sites, so they can agree on a difference that is only the sites' scatter, and the margin is only about one standard error of a difference. Against the RPA at the same structures, 36 barriers of defects with H were on average 12% lower in r²SCAN, and 7 to 8% in HSE06 and DD-PBE0, while HISS's scattered by 12%. For 24 of bare vacancies, the root mean square difference was 5% in HSE06 and DD-PBE0, 10% in r²SCAN and 14% in HISS. Converged again in cells eight times as large, in r²SCAN at the lower cutoff, 61 barriers moved by 0.10 eV (root mean square; 12% of their mean), and most where the defect rearranges the film widely. Nine more had saddles whose filled level lay over r²SCAN's conduction edge or within 0.3 eV of it, and at least four of those ionised. Even with their electrons kept at the defect, the nine fell by 25% on average (17% in HSE06 at those structures), and two by over 75%. We found no measured barrier or rate that is known to be this defect's, so these values are unchecked. Models of films' anneals and transistors' drift that were built on like calculations have missed their tests against measurements."], "members": [{"member": "In:Ga:Zn = 5:1:3, cooled at 10 K/ps", "note": "Over 4 of 6 sites, with a standard error of about 0.13. In r²SCAN the hop is shallow at 3 of them, where a larger cell would probably lower its barrier.", "DD-PBE0": 1.17, "HISS": 1.35, "HSE06, relaxed": 1.13}, {"member": "In:Ga:Zn = 5:1:6, cooled at 10 K/ps", "note": "Over 4 of 7 sites, with a standard error of about 0.10. In r²SCAN the hop is shallow at 1 of them, where a larger cell would probably lower its barrier.", "HSE06": 1.48, "DD-PBE0": 1.51, "HISS": 1.71, "HSE06, relaxed": 1.48}], "agreement": {"margin": 0.18, "all methods": {"on_each_member's_sign": {"agree": 2, "disagree": 0}, "on_each_pair's_order": {"agree": 1, "disagree": 0}}, "HISS against DD-PBE0": {"on_each_member's_sign": {"agree": 2, "disagree": 0}, "on_each_pair's_order": {"agree": 1, "disagree": 0}, "mean_difference": 0.19, "mean_absolute_difference_as_percent_of_the_mean_size": 14.2, "mean_absolute_difference_in_changes_between_members_as_percent_of_their_mean_size": 5.9}, "HSE06, relaxed against DD-PBE0": {"on_each_member's_sign": {"agree": 2, "disagree": 0}, "on_each_pair's_order": {"agree": 1, "disagree": 0}, "mean_difference": -0.035, "mean_absolute_difference_as_percent_of_the_mean_size": 2.6, "mean_absolute_difference_in_changes_between_members_as_percent_of_their_mean_size": 2.9}}}, {"quantity": "the mean over sites of log10 of the rate per second of the lowest hop found at charge 0 (from two H on metals to H₂), at 400 °C", "methods_and_checks": ["Plane-wave PAW DFT, in periodic amorphous cells of about 72 metal atoms that a learned potential quenched and r²SCAN relaxed. r²SCAN found the structures, and the hybrids are single points there. DD-PBE0 has 1/ε∞ of exact exchange, and HISS is a double range-separated hybrid. \"HSE06, relaxed\" is no single point, but has each structure converged again in HSE06. At each charge DFT relaxed starting structures about the site, and for a full shell that stayed there a learned potential proposed more. The lowest form at the site was taken, which needn't be the lowest in the cell. Where hops were searched, it then settled, step by step, into any lower minimum that it reaches with its electrons kept, either over less than 0.2 eV or, if that minimum is no hop away, by a way no higher than its lowest hop. Values are for the settled form unless they say otherwise. At charge 0 only forms with both H on metals were searched, and others may lie lower. At +2, which was searched less widely, the pair is H₂, or one H on metal with a hydroxyl near it. A hop moves an O or H by over 1.5 Å to another site, or changes what an H is bonded to. It keeps any trapped electrons at every minimum and saddle on its way, and in r²SCAN has a barrier back of at least 0.15 eV. Its barrier is r²SCAN's highest saddle over the start, with no zero-point energy or correction for images. Where it has several, those within 0.1 eV of that one were tested too, and some lower ones, as where its prefactor is large. Its rate adds the waiting time over any of them that lengthens the wait by a quarter or more in some method. An untested one may still be the slowest. A rate is along that one way, and counts no time in any minimum but the start. A hop's end may fall further. A single hop may be undone, so these aren't the activation energies of diffusion. A hop is a site's lowest of its sort in r²SCAN, even where the defect would sooner ionise. A site has no value where none of that sort was converged, and may have none where its search suggests a lower one, so those that have one needn't be typical. Nor has it one in a method in which the hop is shallow, with a filled level at its start or a counted saddle over the conduction edge or within 0.3 eV of it. Rates are from harmonic transition-state theory with quantum modes and no thermal expansion, times Skodje and Truhlar's tunnelling factor for a parabolic barrier. A prefactor is one saddle's rate divided by exp(−barrier/kT), so it includes the zero-point energy, which the barrier leaves out. Every method's rate has r²SCAN's prefactor, in which any other mode within 15 cm⁻¹ of zero counts as 15. Two sites of a cell that give the same values, as where they lead to one form, count once. The methods share their sites, so they can agree on a difference that is only the sites' scatter, and the margin is only about one standard error of a difference. Against the RPA at the same structures, 36 barriers of defects with H were on average 12% lower in r²SCAN, and 7 to 8% in HSE06 and DD-PBE0, while HISS's scattered by 12%. For 24 of bare vacancies, the root mean square difference was 5% in HSE06 and DD-PBE0, 10% in r²SCAN and 14% in HISS. Converged again in cells eight times as large, in r²SCAN at the lower cutoff, 61 barriers moved by 0.10 eV (root mean square; 12% of their mean), and most where the defect rearranges the film widely. Nine more had saddles whose filled level lay over r²SCAN's conduction edge or within 0.3 eV of it, and at least four of those ionised. Even with their electrons kept at the defect, the nine fell by 25% on average (17% in HSE06 at those structures), and two by over 75%. We found no measured barrier or rate that is known to be this defect's, so these values are unchecked. Models of films' anneals and transistors' drift that were built on like calculations have missed their tests against measurements."], "members": [{"member": "In:Ga:Zn = 5:1:3, cooled at 10 K/ps", "note": "Over 4 of 6 sites, with a standard error of about 1.02. In r²SCAN the hop is shallow at 3 of them, where a larger cell would probably lower its barrier.", "DD-PBE0": 4.7, "HISS": 3.3, "HSE06, relaxed": 5.0}, {"member": "In:Ga:Zn = 5:1:6, cooled at 10 K/ps", "note": "Over 4 of 7 sites, with a standard error of about 0.84. In r²SCAN the hop is shallow at 1 of them, where a larger cell would probably lower its barrier.", "HSE06": 3.0, "DD-PBE0": 2.8, "HISS": 1.3, "HSE06, relaxed": 3.0}], "agreement": {"margin": 1.44, "all methods": {"on_each_member's_sign": {"agree": 1, "disagree": 0, "too_close_to_tell": 1}, "on_each_pair's_order": {"agree": 1, "disagree": 0}}, "HISS against DD-PBE0": {"on_each_member's_sign": {"agree": 1, "disagree": 0, "too_close_to_tell": 1}, "on_each_pair's_order": {"agree": 1, "disagree": 0}, "mean_difference": -1.45, "mean_absolute_difference_as_percent_of_the_mean_size": 38.7, "mean_absolute_difference_in_changes_between_members_as_percent_of_their_mean_size": 5.3}, "HSE06, relaxed against DD-PBE0": {"on_each_member's_sign": {"agree": 2, "disagree": 0}, "on_each_pair's_order": {"agree": 1, "disagree": 0}, "mean_difference": 0.25, "mean_absolute_difference_as_percent_of_the_mean_size": 6.7, "mean_absolute_difference_in_changes_between_members_as_percent_of_their_mean_size": 5.3}}}]}